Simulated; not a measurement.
{"fragment": "MoO", "formula": "MoO", "face": "Mo₃Si(110)", "about": "Part of a network of reactions for the thermal atomic layer deposition of Mo3Si on itself. The slab was cut from the crystal at rev-vdW-DF2's lattice (a = 4.891 Å), and is 6.7 Å thick, with its lowest 44% of atoms held and Si outermost. In rev-vdW-DF2 it had the lowest surface energy of 15 endings of 5 low-index faces that aren't polar, each in its smallest cell, at chemical potentials midway between those of the film's equilibria with its two neighbouring solids. In rev-vdW-DF2's tests of this slab with Cl, CO and an adatom, a finer k-mesh than the energies' moved an energy of adsorption by up to 0.008 eV (0.5%), a wider cell (where the site was the same) by 0.005 eV (0.3%), and more held layers by 0.05 eV (3.1%), where the percentages are of those energies' mean size.", "method": "Plane-wave PAW DFT. rev-vdW-DF2 made the structures and vibrations, from starts that learned potentials proposed, and r²SCAN+rVV10, optB88-vdW and RPBE are single points on those structures. optB88-vdW is close kin to rev-vdW-DF2, so their agreement shows little, and RPBE has no dispersion, so it binds large fragments too weakly. A star marks what is adsorbed. Each fragment is alone in its cell on a clean face, where a film that grows is crowded and rough. Energies are electronic, with no zero-point energy unless they say so. The slab is Mo48Si24, with its lowest 32 atoms held, in a cell of 1.35 nm² by 22.5 Å, with a dipole correction. Its k-mesh is 2×2 shifted for structures and 3×3 shifted for energies, which are extrapolated from a Gaussian smearing of 0.2 eV. Each energy had a search for lower electronic states. rev-vdW-DF2's also tested for a magnet, and the other methods have spin only where it found one. Free molecules and solids were relaxed in rev-vdW-DF2 too, in cells and meshes of their own, and each method has one cutoff for them and the slab. Atoms count as bonded within 1.22 times the sum of their covalent radii plus 0.1 Å, and hollows of different stacking aren't told apart. Wavenumbers are with the slab held still, so by the reduced mass the stretch of a bond to one of its atoms is too low, by up to about half where that atom is much the lighter.", "search": "The learned potential PET-MAD relaxed 40 starts, which were made by docking it at random sites. It then tried 16 changes to the lowest. Another learned potential relaxed 48 more starts. DFT relaxed 5 of the proposed structures.", "known_errors": ["Against 9 binding energies of H, O and small molecules on Ru, Rh and Ir, derived from measurements, the mean absolute error was 0.33 eV (29% of the mean size) in rev-vdW-DF2, 0.49 (43%) in r²SCAN+rVV10, 0.33 (29%) in optB88-vdW and 0.29 (25%) in RPBE. In rev-vdW-DF2, all of them were too strong. RPBE's error is mostly that of NH₃ and two alkanes, which it binds too weakly or not at all. In rev-vdW-DF2, 7 differences between them of over 0.2 eV (0.61 on average) were 25% off, and 100% had the right sign. So rev-vdW-DF2 missed our pass mark (0.2 eV and 25%, with differences under 50% off and 85% right in sign). Trends between faces are barely tested. No measured case had a halogen, a precursor or a large ligand, or was on Mo or a compound.", "In all 26 whole reactions that were checked against tabulated enthalpies (of metal halides, carbonyls and RuO₄), all four methods put the way from the gaseous precursor to the film too far uphill, by a mean 1.6 to 1.9 eV a molecule (47% to 57% of the mean size). Their spread doesn't show this error, and how it's shared among the steps is unknown.", "A random 75 early fragments were searched again, about three times as hard and from another seed. In rev-vdW-DF2 that found a state over 0.1 eV lower (3% of a mean formation energy) in 6 of them, by at most 0.8 eV. The larger ones among them had had about 50 to 65 starts on PET-MAD, where later ones have 112."], "first_starts_that_became_something_else_on_PET-MAD": {"Mo* + O*": 1}, "formation_energy_eV": {"reaction": "Mo(solid) + H2O(g) → MoO* + H2(g)", "rev-vdW-DF2": -0.09, "r²SCAN+rVV10": 0.0, "optB88-vdW": -0.2, "RPBE": 0.11, "range": "0.31 eV, of values near zero (0.20 eV without RPBE)", "signs": "differ, but only by RPBE's"}, "in_rev-vdW-DF2": {"bonded": "Mo to 3 Mo and 3 Si; O to 1 Si", "bonds_to_the_slab_Å": {"Mo1–Mo(s)": [2.42, 2.77, 2.9], "Mo1–Si(s)": [2.54, 2.71, 2.81], "O2–Si(s)": [1.72]}, "own_bonds_Å": {"Mo1–O2": 1.92}, "bader_charge_e": -0.69, "bader_charges_e": {"Mo1": 0.6, "O2": -1.29}, "work_function_eV": {"clean": 4.7, "with_it": 4.78}, "d_band_centre_of_the_bonded_atoms_when_clean_eV": -0.36, "largest_move_of_a_slab_atom_Å": 0.22, "poses_and_their_eV_above_it_on_the_structures_mesh": [["Mo to 3 Mo and 3 Si; O to 1 Si", 0.0], ["Mo to 3 Mo and 2 Si; O to 1 Mo and 1 Si", 0.21], ["Mo to 3 Mo and 3 Si; O to 1 Si", 0.22], ["Mo to 3 Mo and 3 Si", 0.32]], "structure_Å": "Mo1 0.00 0.00 0.88; O2 1.66 -0.58 1.65; Mo(s) 0.55 -1.19 -1.56; Mo(s) -1.50 0.23 -1.60; Mo(s) 0.96 1.59 -0.67; Si(s) -1.40 2.32 0.14; Si(s) 2.58 -0.45 0.21; Si(s) -1.49 -1.90 0.07"}, "run_times": ["a search for a fragment's poses with the learned potential PET-MAD (74 atoms): 119 s on 16 vCPUs (AMD EPYC).", "relaxations with a learned potential, and not DFT (74 atoms): 4 s on one shared H100.", "rev-vdW-DF2 relaxation of a slab, 6 runs (72 to 74 atoms): 31 to 249 s each on 16 vCPUs (AMD EPYC, Intel Xeon).", "rev-vdW-DF2 single point on a slab, with a search for lower electronic states, 3 runs (72 to 74 atoms): 19 to 461 s each on 16 vCPUs (AMD EPYC).", "r²SCAN+rVV10 single point on a slab, with a search for lower electronic states, 2 runs (72 to 74 atoms): 95 to 137 s each on 16 vCPUs (AMD EPYC).", "optB88-vdW single point on a slab, with a search for lower electronic states, 2 runs (72 to 74 atoms): 30 to 67 s each on 16 vCPUs (AMD EPYC).", "RPBE single point on a slab, with a search for lower electronic states, 2 runs (72 to 74 atoms): 39 to 41 s each on 16 vCPUs (AMD EPYC).", "rev-vdW-DF2 force constants of an adsorbate by finite differences in the DFT code (74 atoms): 165 s on 16 vCPUs (AMD EPYC)."]}